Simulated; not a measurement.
{"formula": "MoCrIr2", "space_group": "Pmm2", "property": "altermagnetism and spin splitting", "method": {"name": "r²SCAN", "program": "dft", "known_error": "Its classing of a given order agreed with a second analysis for all 137 antiferromagnets in our tests, so it is as sure as the calculated order and structure."}, "notes": ["The values leave out spin–orbit coupling.", "The remaining notes are on the crystal's structure and ground state.", "r²SCAN puts the magnetic metals Cr, Fe and Co too low in energy beside many of their compounds, so one that has been made can seem unstable, most of all where that element is among its competing phases.", "r²SCAN can give a metal moments that are too large, or that the real one lacks, and can choose the wrong order."], "values": {"is_altermagnet": false, "largest_spin_moment_within_a_sphere_μB": 2.54}, "structure": {"cell": {"a": 2.743, "b": 4.382, "c": 4.727}, "sites": [["Mo", "1a", 0, 0, 0], ["Cr", "1b", 0, 0.5, 0.3492], ["Ir", "1c", 0.5, 0, 0.4838], ["Ir", "1d", 0.5, 0.5, 0.8415]], "relaxed_in": "r²SCAN", "starting_structure": "a calculated one from the Open Quantum Materials Database"}, "ground_state": {"method": "r²SCAN", "program": "dft", "energy_above_hull_meV_per_atom": 5, "magnetic_order": "antiferromagnetic"}, "notes_on_the_results": {"notes": ["In the calculated order, spins are opposed in all of the Cr–Cr pairs at 2.74 Å. The real crystal's pattern can be another.", "It isn't an altermagnet, since a translation takes one spin's atoms to the other's, which makes the two spins' bands the same at every k-point. None of the orders that were searched is one."]}}